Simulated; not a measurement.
{"formula": "Ru2TiGa", "space_group": "Fm-3m", "property": "optical response and colour of a metal", "method": {"name": "r²SCAN", "program": "dft", "known_error": "In our tests on 21 metals, its reflectance near 633 nm missed the measured one by 4 percentage points in the median, but by 19 to 28 in copper, TiN and AuAl₂, and in an earlier test by 38 in VN."}, "notes": ["The spectrum is that of independent particles, without local fields or spin–orbit coupling. The free electrons' damping isn't calculated, but taken as 0.1 eV. The transitions between bands are smeared by 0.1 eV, and their lifetimes, which would smooth peaks and dips, are left out.", "A reflectance is a flat surface's at normal incidence, and the colour is that of its mirror reflection in daylight. They and ε are means over polarisations. The film is free-standing and has that mean ε, and the sunlight is AM1.5G. The sphere is far smaller than the wavelength, and a value for a range is a mean over photon energy.", "The lowest plasmon is taken as the first energy at which ε₁ rises through zero with an ε₂ under 2, or under 5 if that zero is sharp. The strongest peak of energy loss can lie far higher. Over 8 eV ε₁ often grazes zero, so the plasmon can be many eV wide, and another zero could have counted. Its energy hasn't been tested against measurement."], "values": {"unscreened_plasma_energy_of_free_electrons_eV": 4.64, "lowest_plasmon_eV": 10.23, "interband_onset_eV": null, "reflectance_percent": {"450 nm": 51, "550 nm": 51, "633 nm": 50, "650 nm": 50}, "permittivity_at_633_nm": {"ε1": 21, "ε2": 21}, "interband_ε2": {"0.5 eV": 47, "0.75 eV": 5.6, "1 eV": 19, "1.25 eV": 9.7, "1.5 eV": 8.9, "2 eV": 21, "3 eV": 29, "5 eV": 12}, "colour_CIELAB": {"L*": 77, "a*": -1, "b*": 0, "C*": 1}, "sunlight_absorbed_by_an_opaque_piece_percent": 47, "daylight_through_a_10_nm_film_percent": 17, "absorption_of_a_small_sphere_in_water_um2_per_um3": {"400 to 700 nm": 6.4, "700 to 1350 nm": 5.7}, "mean_interband_ε2_from_800_to_2500_nm": 14}, "structure": {"cell": {"a": 6.06}, "sites": [["Ru", "8c", 0.25, 0.25, 0.25], ["Ti", "4a", 0, 0, 0], ["Ga", "4b", 0.5, 0.5, 0.5]], "relaxed_in": "r²SCAN", "starting_structure": "a calculated one from the Open Quantum Materials Database"}, "ground_state": {"method": "r²SCAN", "program": "dft", "energy_above_hull_meV_per_atom": 0, "magnetic_order": "none"}, "notes_on_the_results": {"notes": ["The mean ε₁ first rises through zero at 1.22 eV, but with an ε₂ of 12 that is too damped to count as a plasmon. The lowest zero that is sharp, or has little loss, is the plasmon at 10.23 eV.", "Up to 8 eV, the mean ε₂ of the transitions between bands has local peaks of 19 at 1.0 eV and 35 at 3.3 eV. It is already over 1 at 0.3 eV, the lowest energy that is looked at, so no onset is given. A clear window, in which it stays under 1 just above the plasmon, is looked for only where the plasmon lies under 5 eV.", "Between 0.5 and 5 eV, a small sphere of it in water absorbs with its most prominent peak at 1.24 eV, where its cross-section for each volume is 10 μm² per μm³ and ε is 0.79 + 11i. By 5 eV that cross-section has risen further, to 42. The sphere's plasmon needs ε₁ near −3.5 and a small ε₂."]}, "run_times": {"this_property": ["r²SCAN single point with independent-particle optics (4 atoms, 10×10×10 k-mesh, 33 empty bands, k·p interpolation between the k-points): 67 s on 4 vCPUs (AMD EPYC)."]}}